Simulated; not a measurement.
{"material": "amorphous Fe₅₉P₂₃W₁₁Nb₇", "nominal_atomic_percent": {"Fe": 59.0, "Nb": 7.0, "P": 23.0, "W": 11.0}, "how_its_cells_were_made": "The learned potential PET-OMat-S 1.0 cooled 4 melts of about 100 atoms (starting temperature 1800 to 2000 K) at 20 to 22 K/ps, with its pressure corrected to DFT's, to 45% of their starting temperature, and then to 300 K in a few ps. VASP, in r²SCAN at one k-point, with collinear spin from a ferromagnetic start, then relaxed each glass's atoms and volume at 0 K. So fast a quench leaves more disorder than a real glass has, and the composition may really crystallise or unmix.", "cell": "Number 3 of 4. One cell's values scatter about the glass's.", "atoms_in_the_cell": {"Fe": 59, "Nb": 7, "P": 23, "W": 11}, "structure": {"method": "A learned potential's quench, relaxed in r²SCAN by VASP.", "cubic_cell_side_angstrom": 10.848, "positions_angstrom": {"Fe": [[9.94, 1.95, 9.23], [0.52, 0.01, 0.27], [3.03, 1.62, 8.41], [6.64, 4.35, 8.99], [4.82, 2.87, 9.7], [8.41, 6.69, 5.47], [4.46, 5.23, 9.19], [8.84, 4.0, 10.67], [5.45, 1.87, 0.96], [1.63, 4.17, 6.97], [0.6, 3.44, 0.07], [8.92, 2.6, 4.06], [2.33, 7.53, 1.43], [7.22, 9.39, 2.44], [1.0, 3.24, 4.02], [9.21, 1.9, 6.63], [6.58, 8.46, 0.26], [7.77, 6.17, 10.75], [3.14, 9.68, 3.64], [5.48, 9.87, 4.26], [0.96, 5.94, 0.01], [1.75, 6.27, 8.29], [3.83, 1.13, 2.88], [1.55, 8.5, 9.81], [10.76, 1.16, 4.61], [5.26, 5.13, 2.86], [4.24, 3.39, 7.27], [6.08, 6.92, 9.15], [1.68, 5.74, 4.77], [7.91, 4.37, 2.8], [4.67, 8.06, 2.27], [10.62, 6.05, 6.71], [10.71, 4.74, 8.94], [2.27, 7.64, 6.14], [6.73, 8.09, 6.83], [3.44, 4.55, 0.77], [10.27, 7.22, 9.39], [7.86, 10.29, 4.83], [9.25, 8.2, 3.3], [7.86, 2.41, 1.5], [0.8, 9.44, 3.06], [6.01, 9.59, 8.69], [2.65, 9.99, 1.25], [1.38, 5.17, 2.32], [6.57, 2.73, 7.23], [10.2, 3.36, 2.15], [8.32, 4.21, 5.95], [4.77, 0.27, 10.13], [3.53, 10.12, 7.93], [1.28, 0.9, 2.46], [1.51, 1.85, 6.46], [2.48, 3.99, 9.45], [9.74, 5.88, 1.38], [6.06, 3.33, 4.88], [5.03, 10.32, 1.66], [0.08, 8.53, 0.93], [0.13, 7.74, 5.09], [7.16, 0.07, 7.06], [5.06, 6.48, 0.58]], "Nb": [[4.48, 1.04, 5.73], [3.45, 3.71, 4.61], [9.33, 8.79, 7.03], [9.4, 0.23, 2.46], [7.28, 1.67, 9.67], [4.68, 7.11, 4.84], [8.96, 10.07, 10.38]], "P": [[10.57, 3.62, 5.77], [1.85, 3.08, 1.95], [9.08, 0.22, 8.14], [3.35, 5.57, 6.54], [5.13, 2.99, 2.81], [2.3, 1.24, 4.49], [0.46, 7.12, 2.9], [2.49, 10.65, 9.89], [7.92, 8.13, 9.04], [9.79, 1.75, 0.5], [10.08, 9.86, 4.77], [5.3, 1.03, 8.1], [3.35, 6.1, 2.95], [3.88, 9.29, 5.88], [3.01, 6.64, 10.16], [7.09, 0.24, 0.9], [7.33, 1.61, 5.45], [0.8, 8.35, 7.64], [6.7, 5.42, 4.55], [8.62, 3.5, 8.28], [7.05, 8.2, 4.47], [1.01, 2.56, 8.56], [8.71, 8.03, 1.07]], "W": [[5.83, 5.45, 6.82], [6.61, 1.12, 3.26], [3.0, 1.8, 0.37], [0.69, 10.78, 8.26], [10.04, 5.32, 4.06], [7.13, 6.75, 2.47], [4.19, 8.72, 10.38], [1.47, 10.09, 5.83], [8.35, 5.96, 8.03], [6.25, 4.22, 0.64], [4.17, 7.58, 7.81]]}}, "density": {"method": "The volume that VASP's r²SCAN gave after the learned potential's quench.", "known_error": "Against 31 measured amorphous metals it was 3% high on average, and its root-mean-square error in a change was 9%.", "g_per_cm3": 8.69}}